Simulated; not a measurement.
{"formula": "La6Mg23C", "space_group": "Fm-3m", "property": "surface energy and work function", "of": {"face": "(1 1 0)", "terminations": ["La2Mg11C, with 2 Mg at 1.58 Å beneath it as cut", "2 Mg, with 2 La at 0.31 Å beneath it as cut"]}, "method": {"name": "r²SCAN on a slab", "program": "dft", "known_error": "In our r²SCAN tests, work functions were 0.2 eV too low on average and up to 0.7 (37 faces of 16 crystals), and five elements' mean surface energies within 21% of measurement; compounds' are untested."}, "notes": ["The surface stress is rough: in our test on one face of a metal, it went from 0.8 to 1.9 N/m with the mesh and the thickness.", "The cut breaks 18.7 Mg–Mg (2.97 to 3.19 Å), 13.4 La–Mg (3.56 to 3.77 Å), 4.0 La–La (3.79 Å) and 1.3 La–C (2.68 Å) bonds per nm², besides 2.7 Mg–Mg (3.51 Å) contacts, for the two new faces together.", "The slab's two sides differ, so its energy and stress are their means, and any pair of numbers is in the order of the terminations.", "The slab is bare and stoichiometric. A learned potential (PET-OMat) chose its cut and starting positions, from which r²SCAN relaxed it, with its middle held. A reconstruction may have been missed, and no other thickness was tried."], "values": {"mean_surface_energy_J_per_m2": 0.87, "work_function_eV": [3.38, 3.39], "mean_tensile_surface_stress_averaged_over_directions_N_per_m": 0.4, "outer_atoms_move_out_from_slab_middle_A": [{"La": 0.02, "Mg": {"least": -0.19, "greatest": 0.09}, "C": -0.71}, {"Mg": 0.0}]}, "structure": {"cell": {"a": 14.542}, "sites": [["La", "24e", 0.3156, 0, 0], ["Mg", "4a", 0, 0, 0], ["Mg", "24d", 0, 0.25, 0.25], ["Mg", "32f", 0.1207, 0.1207, 0.1207], ["Mg", "32f", 0.3269, 0.3269, 0.3269], ["C", "4b", 0.5, 0.5, 0.5]], "relaxed_in": "r²SCAN", "starting_structure": "a measured one from the Crystallography Open Database", "slab": {"atoms": 60, "thickness_A": 10.3, "surface_cell": {"a": 10.28, "b": 14.54, "gamma": 90.0}}}, "ground_state": {"method": "r²SCAN", "program": "dft", "energy_above_hull_meV_per_atom": 0, "magnetic_order": "none"}, "notes_on_the_results": {"notes": ["Another cut of this face gives 0.89 J/m², as the mean of its two sides."]}, "run_times": {"this_property": ["The learned potential PET-OMat, first guess at the structure, which DFT may not use (30 atoms): 13 s on 4 vCPUs (AMD EPYC).", "The learned potential PET-OMat, screening and relaxations of candidate slabs, 4 runs: from 37 s (at most 112 atoms, 1 face) to 2.3 min (at most 200 atoms, 3 faces) on 16 vCPUs, summing to 5.5 min.", "r²SCAN relaxation in a fixed cell, 4 runs (60 atoms, cell with vacuum, 5 steps): from 65 s (16 k-points) to 2.5 min (12 k-points) on 16 vCPUs (AMD EPYC), summing to 6.1 min.", "r²SCAN single point, 7 runs: from 57 s (30 atoms, 288 k-points) to 2.1 min (60 atoms, 24 k-points, cell with vacuum) on 16 vCPUs (AMD EPYC), summing to 10 min.", "Together these used 5.8 vCPU-hours.", "These runs were for 4 cuts of its faces together."]}}